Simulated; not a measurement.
{"series": "Grain boundaries in Al (fcc): symmetric tilt about [1-10]", "what_changes": "the tilt angle, which is 0° on (001)", "about": "These values are gathered from the members' own records, and the series may have further members that aren't given here. A pair of members is compared in the methods that have both. The methods disagree on it if two put it in opposite orders, each by more than any stated margin, and it's otherwise too close to tell if one is within that margin. Signs are counted likewise. A percentage is null where the mean size is within the margin. Agreement between methods doesn't show that they're right.", "quantities": [{"quantity": "the boundary's energy, in J/m²", "methods_and_checks": ["DFT at 0 K in the DFT code, on the lowest form that a search with potentials found, but for any that was set aside. r²SCAN relaxed it, and PBEsol and RPBE are single points, scaled to their own bulk volumes. The parted faces keep the boundary's repeat, with no larger reconstruction, and may keep part of the boundary. This sort missed its lab check, of clean boundaries in metals. The median of three of our higher-energy boundaries stood for a polycrystal. The energies were measured hot, and ours are at 0 K. Works of separation are unchecked."], "members": [{"member": "17.9°, Σ83 (119)[1-10] symmetric tilt boundary", "r²SCAN": 0.595, "PBEsol": 0.482, "RPBE": 0.434}, {"member": "20.1°, Σ33 (118)[1-10] symmetric tilt boundary", "r²SCAN": 0.616, "PBEsol": 0.526, "RPBE": 0.47}, {"member": "22.8°, Σ51 (117)[1-10] symmetric tilt boundary", "r²SCAN": 0.605, "PBEsol": 0.502, "RPBE": 0.45}, {"member": "26.5°, Σ19 (116)[1-10] symmetric tilt boundary", "note": "A lower candidate was set aside, since its grains had distorted to their middles or its relaxation hadn't ended. ", "r²SCAN": 0.609, "PBEsol": 0.507, "RPBE": 0.454}, {"member": "31.6°, Σ27 (115)[1-10] symmetric tilt boundary", "r²SCAN": 0.567, "PBEsol": 0.462, "RPBE": 0.413}, {"member": "38.9°, Σ9 (114)[1-10] symmetric tilt boundary", "r²SCAN": 0.528, "PBEsol": 0.437, "RPBE": 0.389}, {"member": "44.0°, Σ57 (227)[1-10] symmetric tilt boundary", "r²SCAN": 0.475, "PBEsol": 0.391, "RPBE": 0.349}, {"member": "50.5°, Σ11 (113)[1-10] symmetric tilt boundary", "r²SCAN": 0.238, "PBEsol": 0.192, "RPBE": 0.169}, {"member": "59.0°, Σ33 (225)[1-10] symmetric tilt boundary", "note": "Few or none of the search's random starts led straight to this form, so a lower one may well exist. With all its atoms free, the cleaved cell's thin grains or its second boundary changed, and r²SCAN's work of separation was 1.68 J/m². So the half of it around that boundary was held, which can leave the work a few per cent high. The grains are distorted even in their middles (an atom's neighbours lie up to 0.34 Å from their places), so the two boundaries interact. ", "r²SCAN": 0.452, "PBEsol": 0.362, "RPBE": 0.322}, {"member": "62.4°, Σ67 (337)[1-10] symmetric tilt boundary", "note": "Few or none of the search's random starts led straight to this form, so a lower one may well exist. With all its atoms free, the cleaved cell's thin grains or its second boundary changed, and r²SCAN's work of separation was 1.59 J/m². So the half of it around that boundary was held, which can leave the work a few per cent high. The grains are distorted even in their middles (an atom's neighbours lie up to 0.13 Å from their places), so the two boundaries interact. ", "r²SCAN": 0.483, "PBEsol": 0.39, "RPBE": 0.347}, {"member": "70.5°, Σ3 (112)[1-10] symmetric tilt boundary", "r²SCAN": 0.508, "PBEsol": 0.426, "RPBE": 0.376}, {"member": "80.6°, Σ43 (335)[1-10] symmetric tilt boundary", "r²SCAN": 0.563, "PBEsol": 0.465, "RPBE": 0.417}, {"member": "86.6°, Σ17 (223)[1-10] symmetric tilt boundary", "r²SCAN": 0.526, "PBEsol": 0.44, "RPBE": 0.391}, {"member": "90.6°, Σ99 (557)[1-10] symmetric tilt boundary", "r²SCAN": 0.527, "PBEsol": 0.446, "RPBE": 0.397}, {"member": "93.4°, Σ17 (334)[1-10] symmetric tilt boundary", "r²SCAN": 0.509, "PBEsol": 0.43, "RPBE": 0.384}, {"member": "97.0°, Σ57 (445)[1-10] symmetric tilt boundary", "r²SCAN": 0.458, "PBEsol": 0.385, "RPBE": 0.344}, {"member": "109.5°, Σ3 (111)[1-10] symmetric tilt boundary", "r²SCAN": 0.067, "PBEsol": 0.056, "RPBE": 0.054}, {"member": "121.0°, Σ33 (554)[1-10] symmetric tilt boundary", "r²SCAN": 0.44, "PBEsol": 0.37, "RPBE": 0.33}, {"member": "124.1°, Σ41 (443)[1-10] symmetric tilt boundary", "r²SCAN": 0.496, "PBEsol": 0.422, "RPBE": 0.375}, {"member": "129.5°, Σ11 (332)[1-10] symmetric tilt boundary", "r²SCAN": 0.542, "PBEsol": 0.469, "RPBE": 0.412}, {"member": "134.0°, Σ59 (553)[1-10] symmetric tilt boundary", "r²SCAN": 0.596, "PBEsol": 0.516, "RPBE": 0.452}, {"member": "141.1°, Σ9 (221)[1-10] symmetric tilt boundary", "r²SCAN": 0.585, "PBEsol": 0.518, "RPBE": 0.45}, {"member": "148.4°, Σ27 (552)[1-10] symmetric tilt boundary", "r²SCAN": 0.639, "PBEsol": 0.553, "RPBE": 0.482}, {"member": "153.5°, Σ19 (331)[1-10] symmetric tilt boundary", "r²SCAN": 0.6, "PBEsol": 0.537, "RPBE": 0.47}, {"member": "159.9°, Σ33 (441)[1-10] symmetric tilt boundary", "r²SCAN": 0.59, "PBEsol": 0.513, "RPBE": 0.451}, {"member": "166.6°, Σ73 (661)[1-10] symmetric tilt boundary", "r²SCAN": 0.481, "PBEsol": 0.416, "RPBE": 0.367}, {"member": "168.5°, Σ99 (771)[1-10] symmetric tilt boundary", "r²SCAN": 0.45, "PBEsol": 0.386, "RPBE": 0.341}], "agreement": {"margin": 0.02, "all methods": {"on_each_member's_sign": {"agree": 27, "disagree": 0}, "on_each_pair's_order": {"agree": 277, "disagree": 0, "too_close_to_tell": 74}}, "PBEsol against r²SCAN": {"on_each_member's_sign": {"agree": 27, "disagree": 0}, "on_each_pair's_order": {"agree": 279, "disagree": 0, "too_close_to_tell": 72}, "mean_difference": -0.0795, "mean_absolute_difference_as_percent_of_the_mean_size": 15.6, "mean_absolute_difference_in_changes_between_members_as_percent_of_their_mean_size": 18.6}, "RPBE against r²SCAN": {"on_each_member's_sign": {"agree": 27, "disagree": 0}, "on_each_pair's_order": {"agree": 279, "disagree": 0, "too_close_to_tell": 72}, "mean_difference": -0.128, "mean_absolute_difference_as_percent_of_the_mean_size": 25.1, "mean_absolute_difference_in_changes_between_members_as_percent_of_their_mean_size": 24.5}}}, {"quantity": "the work of separation, in J/m²", "methods_and_checks": ["DFT at 0 K in the DFT code, on the lowest form that a search with potentials found, but for any that was set aside. r²SCAN relaxed it, and PBEsol and RPBE are single points, scaled to their own bulk volumes. The parted faces keep the boundary's repeat, with no larger reconstruction, and may keep part of the boundary. This sort missed its lab check, of clean boundaries in metals. The median of three of our higher-energy boundaries stood for a polycrystal. The energies were measured hot, and ours are at 0 K. Works of separation are unchecked."], "members": [{"member": "17.9°, Σ83 (119)[1-10] symmetric tilt boundary", "r²SCAN": 1.63, "PBEsol": 1.79, "RPBE": 1.35}, {"member": "20.1°, Σ33 (118)[1-10] symmetric tilt boundary", "r²SCAN": 1.61, "PBEsol": 1.74, "RPBE": 1.31}, {"member": "22.8°, Σ51 (117)[1-10] symmetric tilt boundary", "r²SCAN": 1.73, "PBEsol": 1.85, "RPBE": 1.41}, {"member": "26.5°, Σ19 (116)[1-10] symmetric tilt boundary", "note": "A lower candidate was set aside, since its grains had distorted to their middles or its relaxation hadn't ended. ", "r²SCAN": 1.74, "PBEsol": 1.87, "RPBE": 1.42}, {"member": "31.6°, Σ27 (115)[1-10] symmetric tilt boundary", "r²SCAN": 1.7, "PBEsol": 1.84, "RPBE": 1.39}, {"member": "38.9°, Σ9 (114)[1-10] symmetric tilt boundary", "r²SCAN": 1.76, "PBEsol": 1.89, "RPBE": 1.44}, {"member": "44.0°, Σ57 (227)[1-10] symmetric tilt boundary", "r²SCAN": 1.77, "PBEsol": 1.9, "RPBE": 1.45}, {"member": "50.5°, Σ11 (113)[1-10] symmetric tilt boundary", "r²SCAN": 1.95, "PBEsol": 2.06, "RPBE": 1.59}, {"member": "59.0°, Σ33 (225)[1-10] symmetric tilt boundary", "note": "Few or none of the search's random starts led straight to this form, so a lower one may well exist. With all its atoms free, the cleaved cell's thin grains or its second boundary changed, and r²SCAN's work of separation was 1.68 J/m². So the half of it around that boundary was held, which can leave the work a few per cent high. The grains are distorted even in their middles (an atom's neighbours lie up to 0.34 Å from their places), so the two boundaries interact. ", "r²SCAN": 1.84, "PBEsol": 1.98, "RPBE": 1.51}, {"member": "62.4°, Σ67 (337)[1-10] symmetric tilt boundary", "note": "Few or none of the search's random starts led straight to this form, so a lower one may well exist. With all its atoms free, the cleaved cell's thin grains or its second boundary changed, and r²SCAN's work of separation was 1.59 J/m². So the half of it around that boundary was held, which can leave the work a few per cent high. The grains are distorted even in their middles (an atom's neighbours lie up to 0.13 Å from their places), so the two boundaries interact. ", "r²SCAN": 1.7, "PBEsol": 1.85, "RPBE": 1.4}, {"member": "70.5°, Σ3 (112)[1-10] symmetric tilt boundary", "r²SCAN": 1.65, "PBEsol": 1.8, "RPBE": 1.36}, {"member": "80.6°, Σ43 (335)[1-10] symmetric tilt boundary", "r²SCAN": 1.56, "PBEsol": 1.72, "RPBE": 1.28}, {"member": "86.6°, Σ17 (223)[1-10] symmetric tilt boundary", "r²SCAN": 1.54, "PBEsol": 1.69, "RPBE": 1.26}, {"member": "90.6°, Σ99 (557)[1-10] symmetric tilt boundary", "r²SCAN": 1.52, "PBEsol": 1.67, "RPBE": 1.24}, {"member": "93.4°, Σ17 (334)[1-10] symmetric tilt boundary", "r²SCAN": 1.49, "PBEsol": 1.65, "RPBE": 1.23}, {"member": "97.0°, Σ57 (445)[1-10] symmetric tilt boundary", "r²SCAN": 1.5, "PBEsol": 1.64, "RPBE": 1.22}, {"member": "109.5°, Σ3 (111)[1-10] symmetric tilt boundary", "r²SCAN": 1.82, "PBEsol": 1.91, "RPBE": 1.47}, {"member": "121.0°, Σ33 (554)[1-10] symmetric tilt boundary", "r²SCAN": 1.52, "PBEsol": 1.67, "RPBE": 1.25}, {"member": "124.1°, Σ41 (443)[1-10] symmetric tilt boundary", "r²SCAN": 1.49, "PBEsol": 1.64, "RPBE": 1.22}, {"member": "129.5°, Σ11 (332)[1-10] symmetric tilt boundary", "r²SCAN": 1.48, "PBEsol": 1.64, "RPBE": 1.22}, {"member": "134.0°, Σ59 (553)[1-10] symmetric tilt boundary", "r²SCAN": 1.49, "PBEsol": 1.65, "RPBE": 1.23}, {"member": "141.1°, Σ9 (221)[1-10] symmetric tilt boundary", "r²SCAN": 1.55, "PBEsol": 1.7, "RPBE": 1.27}, {"member": "148.4°, Σ27 (552)[1-10] symmetric tilt boundary", "r²SCAN": 1.53, "PBEsol": 1.7, "RPBE": 1.27}, {"member": "153.5°, Σ19 (331)[1-10] symmetric tilt boundary", "r²SCAN": 1.6, "PBEsol": 1.75, "RPBE": 1.32}, {"member": "159.9°, Σ33 (441)[1-10] symmetric tilt boundary", "r²SCAN": 1.62, "PBEsol": 1.78, "RPBE": 1.35}, {"member": "166.6°, Σ73 (661)[1-10] symmetric tilt boundary", "r²SCAN": 1.74, "PBEsol": 1.89, "RPBE": 1.44}, {"member": "168.5°, Σ99 (771)[1-10] symmetric tilt boundary", "r²SCAN": 1.78, "PBEsol": 1.93, "RPBE": 1.47}], "agreement": {"margin": 0.04, "all methods": {"on_each_member's_sign": {"agree": 27, "disagree": 0}, "on_each_pair's_order": {"agree": 258, "disagree": 0, "too_close_to_tell": 93}}, "PBEsol against r²SCAN": {"on_each_member's_sign": {"agree": 27, "disagree": 0}, "on_each_pair's_order": {"agree": 267, "disagree": 0, "too_close_to_tell": 84}, "mean_difference": 0.144, "mean_absolute_difference_as_percent_of_the_mean_size": 8.8, "mean_absolute_difference_in_changes_between_members_as_percent_of_their_mean_size": 12.5}, "RPBE against r²SCAN": {"on_each_member's_sign": {"agree": 27, "disagree": 0}, "on_each_pair's_order": {"agree": 259, "disagree": 0, "too_close_to_tell": 92}, "mean_difference": -0.294, "mean_absolute_difference_as_percent_of_the_mean_size": 17.9, "mean_absolute_difference_in_changes_between_members_as_percent_of_their_mean_size": 21.0}}}, {"quantity": "the excess volume, in Å³/Å²", "methods_and_checks": ["DFT at 0 K in the DFT code, on the lowest form that a search with potentials found, but for any that was set aside. r²SCAN relaxed it, and PBEsol and RPBE are single points, scaled to their own bulk volumes. The parted faces keep the boundary's repeat, with no larger reconstruction, and may keep part of the boundary. This sort missed its lab check, of clean boundaries in metals. The median of three of our higher-energy boundaries stood for a polycrystal. The energies were measured hot, and ours are at 0 K. Works of separation are unchecked."], "members": [{"member": "17.9°, Σ83 (119)[1-10] symmetric tilt boundary", "r²SCAN": 0.29}, {"member": "20.1°, Σ33 (118)[1-10] symmetric tilt boundary", "r²SCAN": 0.36}, {"member": "22.8°, Σ51 (117)[1-10] symmetric tilt boundary", "r²SCAN": 0.32}, {"member": "26.5°, Σ19 (116)[1-10] symmetric tilt boundary", "note": "A lower candidate was set aside, since its grains had distorted to their middles or its relaxation hadn't ended. ", "r²SCAN": 0.31}, {"member": "31.6°, Σ27 (115)[1-10] symmetric tilt boundary", "r²SCAN": 0.2}, {"member": "38.9°, Σ9 (114)[1-10] symmetric tilt boundary", "r²SCAN": 0.39}, {"member": "44.0°, Σ57 (227)[1-10] symmetric tilt boundary", "r²SCAN": 0.3}, {"member": "50.5°, Σ11 (113)[1-10] symmetric tilt boundary", "r²SCAN": 0.19}, {"member": "59.0°, Σ33 (225)[1-10] symmetric tilt boundary", "note": "Few or none of the search's random starts led straight to this form, so a lower one may well exist. With all its atoms free, the cleaved cell's thin grains or its second boundary changed, and r²SCAN's work of separation was 1.68 J/m². So the half of it around that boundary was held, which can leave the work a few per cent high. The grains are distorted even in their middles (an atom's neighbours lie up to 0.34 Å from their places), so the two boundaries interact. ", "r²SCAN": 0.18}, {"member": "62.4°, Σ67 (337)[1-10] symmetric tilt boundary", "note": "Few or none of the search's random starts led straight to this form, so a lower one may well exist. With all its atoms free, the cleaved cell's thin grains or its second boundary changed, and r²SCAN's work of separation was 1.59 J/m². So the half of it around that boundary was held, which can leave the work a few per cent high. The grains are distorted even in their middles (an atom's neighbours lie up to 0.13 Å from their places), so the two boundaries interact. ", "r²SCAN": 0.24}, {"member": "70.5°, Σ3 (112)[1-10] symmetric tilt boundary", "r²SCAN": 0.34}, {"member": "80.6°, Σ43 (335)[1-10] symmetric tilt boundary", "r²SCAN": 0.28}, {"member": "86.6°, Σ17 (223)[1-10] symmetric tilt boundary", "r²SCAN": 0.35}, {"member": "90.6°, Σ99 (557)[1-10] symmetric tilt boundary", "r²SCAN": 0.33}, {"member": "93.4°, Σ17 (334)[1-10] symmetric tilt boundary", "r²SCAN": 0.31}, {"member": "97.0°, Σ57 (445)[1-10] symmetric tilt boundary", "r²SCAN": 0.26}, {"member": "109.5°, Σ3 (111)[1-10] symmetric tilt boundary", "r²SCAN": 0.02}, {"member": "121.0°, Σ33 (554)[1-10] symmetric tilt boundary", "r²SCAN": 0.34}, {"member": "124.1°, Σ41 (443)[1-10] symmetric tilt boundary", "r²SCAN": 0.28}, {"member": "129.5°, Σ11 (332)[1-10] symmetric tilt boundary", "r²SCAN": 0.36}, {"member": "134.0°, Σ59 (553)[1-10] symmetric tilt boundary", "r²SCAN": 0.36}, {"member": "141.1°, Σ9 (221)[1-10] symmetric tilt boundary", "r²SCAN": 0.42}, {"member": "148.4°, Σ27 (552)[1-10] symmetric tilt boundary", "r²SCAN": 0.42}, {"member": "153.5°, Σ19 (331)[1-10] symmetric tilt boundary", "r²SCAN": 0.47}, {"member": "159.9°, Σ33 (441)[1-10] symmetric tilt boundary", "r²SCAN": 0.36}, {"member": "166.6°, Σ73 (661)[1-10] symmetric tilt boundary", "r²SCAN": 0.34}, {"member": "168.5°, Σ99 (771)[1-10] symmetric tilt boundary", "r²SCAN": 0.27}]}]}